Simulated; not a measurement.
{"formula": "TiTa3Ru4", "space_group": "Pmmm", "property": "magnetic moments under pressure", "method": {"name": "r²SCAN, from cells of slightly less and more volume with the shape and atoms relaxed, at 0 K", "program": "dft", "known_error": "In our tests of r²SCAN on three strongly magnetic metals, the net moment's fall with pressure was within 12% of the measured one in two of them, but three times too small in YFe₂, and in 29 crystals whose d ln m/d ln V was 1 or more, another meta-GGA found no magnetic order in half, and typically differed by a factor of two in the rest."}, "notes": ["The values leave out spin–orbit coupling.", "The remaining notes are on the crystal's structure and ground state.", "The magnetic orders were compared without spin–orbit coupling, which is strong on Ru, and can change which is lowest."], "caution": "Some of these results are doubtful; see the notes after them.", "structure": {"cell": {"a": 3.091, "b": 4.458, "c": 8.952}, "sites": [["Ti", "1a", 0, 0, 0], ["Ta", "1c", 0, 0, 0.5], ["Ta", "2r", 0, 0.5, 0.25], ["Ru", "1f", 0.5, 0.5, 0], ["Ru", "1h", 0.5, 0.5, 0.5], ["Ru", "2s", 0.5, 0, 0.2398]], "relaxed_in": "r²SCAN", "starting_structure": "a calculated one from the Alexandria database"}, "values": {"log_moment_slope_with_log_volume": 5.51, "hydrostatic_bulk_modulus_GPa": 252}, "ground_state": {"method": "r²SCAN", "program": "dft", "energy_above_hull_meV_per_atom": 69, "magnetic_order": "ferromagnetic"}, "notes_on_the_results": {"notes": ["With 2% less and more volume (steps of 0.02 in ln V), and the shape and atoms relaxed, in the same magnetic order, the pressure changes by +5.25 and −4.82 GPa, which is a bulk modulus of 252 GPa. Each 1% of volume changes a by 0.31%, b by 0.34% and c by 0.35%.", "The integral of the spin density's size, which is 0.18 μB per atom, changes by −11.46% when squeezed and by +10.58% when stretched, so d ln m/d ln V is 5.51. The net moment changes by −0.128 and +0.111 μB per formula unit.", "Its elastic constants didn't settle whether the structure is mechanically stable, and these results are for it with its symmetry kept.", "The remaining notes are on the crystal's structure and ground state.", "DFT often gives a metal weak moments that the real one lacks, so this one's may not be real."]}, "run_times": {"this_property": ["r²SCAN relaxation in a fixed cell, 8 runs (8 atoms, 704 k-points, spin-polarised): from 20 s (3 steps) to 94 s (4 steps) on 16 vCPUs, summing to 7.0 min."]}}